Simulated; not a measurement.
{"formula": "CuCd(SeO3)2", "space_group": "P2_1/c", "property": "relaxed structure and ground state", "method": {"name": "RPBE", "program": "dft", "in_general": "The crystal is relaxed with density functional theory in a plane-wave PAW code, using RPBE, a GGA functional, with spin. DFT starts from a learned potential's guess (PET-MAD or PET-OMat) where that lies near the starting structure, and from the starting structure too where the guess goes far. A few collinear magnetic orders are tried wherever a moment survives, and the relaxation keeps the starting symmetry unless such an order lowers it. All this is at 0 K, for perfectly ordered crystals, without zero-point energy, spin–orbit coupling, a Hubbard U or long-range dispersion forces."}, "structure": {"cell": {"a": 7.399, "b": 12.808, "c": 7.64, "beta": 96.12}, "sites": [["Cu", "4e", 0.2, 0.1107, 0.4961], ["Cd", "4e", 0.2493, 0.0227, 0.0122], ["Se", "4e", 0.0389, 0.7088, 0.701], ["Se", "4e", 0.4308, 0.5896, 0.1927], ["O", "4e", 0.0221, 0.6475, 0.8999], ["O", "4e", 0.0205, 0.6053, 0.5496], ["O", "4e", 0.1721, 0.2321, 0.3367], ["O", "4e", 0.2897, 0.0199, 0.6982], ["O", "4e", 0.3534, 0.0364, 0.3285], ["O", "4e", 0.458, 0.609, 0.4171]], "relaxed_in": "RPBE", "starting_structure": "a measured one from the Crystallography Open Database", "before_relaxation": {"space_group": "P2_1/c", "cell": {"a": 7.515, "b": 10.394, "c": 7.257, "beta": 94.4}, "sites": [["Cu", "4e", 0.1835, 0.0819, 0.4769], ["Cd", "4e", 0.2396, 0.0497, 0.0134], ["Se", "4e", 0.0676, 0.7201, 0.7462], ["Se", "4e", 0.4468, 0.6071, 0.1975], ["O", "4e", 0.0433, 0.6198, 0.9278], ["O", "4e", 0.0477, 0.6139, 0.5687], ["O", "4e", 0.139, 0.2109, 0.2787], ["O", "4e", 0.2882, 0.011, 0.7123], ["O", "4e", 0.3685, 0.0144, 0.3305], ["O", "4e", 0.4866, 0.6382, 0.424]]}}, "values": {"volume_Å3_per_atom": 18.0, "density_g_per_cm3": 3.97, "formation_energy_eV_per_atom": -0.726, "band_gap_eV": 1.03, "least_direct_gap_eV": 1.03, "magnetic_order": "antiferromagnetic", "net_spin_moment_μB_per_formula_unit": 0.0, "largest_atomic_spin_moment_μB": 0.59}, "measured": ["Measured at an unlisted temperature: a = 7.515 Å, b = 10.394 Å, c = 7.257 Å and β = 94.40° (Cao et al., Dalton Transactions, 2015; COD 7035127). The relaxed volume is 27.4% larger. In the measured cell, the relaxed fractional coordinates put the farthest atom 0.52 Å from its measured place. One Cu atom's 5 nearest O in the measured crystal lie at a mean of 2.04 Å, and in the relaxed one the same atoms lie at a mean of 2.31 Å. One Se atom's 3 nearest O in the measured crystal lie at a mean of 1.70 Å, and in the relaxed one the same atoms lie at a mean of 1.74 Å. Either the calculation or the measurement may be at fault, since published coordinates are often much less sure than the cell."], "notes_on_the_results": {"notes": ["Relaxed CuCd(SeO₃)₂: space group P2_1/c, 40 atoms in the primitive cell, 18.00 Å³ per atom, 3.97 g/cm³", "Neighbours: Cu has 4 O at 1.96 to 2.04 Å [CuO₄, with angles of 91, 93, 156 and 161°]. Cd has 6 O at 2.26 to 2.46 Å. Se1 and Se2 have 3 O at 1.72 to 1.76 Å [SeO₃ trigonal pyramid]. O1 and O3 have 1 Se at 1.73 Å and 1 Cu at 1.96 to 1.97 Å (Se–O–Cu 119 to 127°). O2 and O6 have 1 Se at 1.72 to 1.76 Å and 2 Cd at 2.26 to 2.45 Å. O4 and O5 have 1 Se at 1.75 to 1.76 Å, 1 Cu at 1.99 to 2.04 Å (Se–O–Cu 117 to 127°) and 1 Cd at 2.45 to 2.46 Å. The shortest Cd–Cd distance is 3.72 Å and Cu–Cd 3.92 Å.", "DFT ends in this structure from a learned potential's guess, which lay near the starting structure.", "Formation energy: −0.726 eV per atom, from fcc Cu (space group Fm-3m), hcp Cd (space group P6_3/mmc), trigonal Se (space group P3_121) and O₂ molecules.", "Magnetism: antiferromagnetic, with no net moment. Spins are opposed in all of the Cu–Cu pairs at 4.10 Å and in none at 5.23 Å. The spins form alternating (100) layers, 2.9 to 4.4 Å apart. The moments within atomic spheres, whose radii are about 0.4 of each atom's shortest bond and so grow with it, are Cu ±0.59, O1 ±0.10, O3 ±0.10, O4 ±0.05, O5 ±0.06 μB.", "This is the lowest state found from 19 collinear starts. On the structure relaxed from parallel spins, rougher runs with fewer k-points give the states these energies in meV per Cu, by the share of Cu–Cu pairs that are opposed: this order (all at 4.10 Å, none at 5.23 Å and all at 5.26 Å), −3.3; none at 4.10 Å, none at 5.23 Å and all at 5.26 Å, −3.2; none at 4.10 Å, half at 5.23 Å and all at 5.26 Å, −1.0; all at 4.10 Å, half at 5.23 Å and all at 5.26 Å, −1.0; parallel, 0. With the full k-points, and relaxed only where that promised a gain, this state lies 3.3 meV per Cu below parallel spins. Relaxing this order promised next to no gain, so its structure is the one to which the parallel start relaxed. The list leaves out further states, from 0.0 up.", "Band gap (RPBE): 1.03 eV, direct, at Γ. The valence bands are as high at a point near k = (0.28, 0.06, 0.43), to within 0.01 eV. The conduction bands are as low at the zone-boundary point k = (0.5, 0.5, 0), to within 0.01 eV. Here k is in the reciprocal axes of the conventional cell."]}, "run_times": {"this_calculation": ["The learned potential PET-MAD, first guess at the structure, which DFT may not use (40 atoms): 17 s on 4 vCPUs (AMD EPYC).", "RPBE single point, 26 runs (spin-polarised): from 11 s (40 atoms, 18 k-points, light settings) to 1.8 min (40 atoms, 60 k-points) on 16 vCPUs, summing to 11 min.", "RPBE single point (40 atoms, 18 k-points, light settings): 18 s on 4 vCPUs (AMD EPYC).", "RPBE relaxation, 4 runs (spin-polarised): from 28 s (40 atoms, 36 k-points, 2 steps) to 85 s (80 atoms, 16 k-points, 11 steps) on 16 vCPUs (AMD EPYC), summing to 3.6 min.", "RPBE single point with band energies, 2 runs (40 atoms, 60 k-points, spin-polarised): 89 s (bands at 31 k-points) and 2.2 min (bands at 70 k-points) on 16 vCPUs (AMD EPYC).", "Together these used 4.9 vCPU-hours."]}}